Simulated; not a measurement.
{"formula": "Na4Ac3SbS8", "space_group": "R-3m", "property": "effective masses", "method": {"name": "r²SCAN+rVV10 without spin–orbit coupling or phonons, as the bare bands' conductivity masses, averaged over each edge's carriers at 300 K", "program": "The DFT code and BoltzTraP2 26.3.1", "known_error": "In our tests against HSE06 with spin–orbit coupling, r²SCAN's mean masses were 8% off for the electrons of 12 semiconductors and 13% off for the holes of nine, which were mostly too light."}, "notes": ["A carrier's mass is the harmonic mean over directions.", "The distance to the next band is the least at one k-point, among the states within 0.1 eV of the edge.", "Spin–orbit coupling on its heavy atoms can change the masses markedly.", "The calculated cell is nearly 4 copies of a smaller one. That folds the bands, so the next band can be the same one, brought from another wavevector.", "The remaining notes are on the crystal's structure and ground state.", "The gap in r²SCAN+rVV10 is typically 20 to 30% too narrow, by our tests."], "values": {"electron_mass_mₑ": 0.46, "electron_masses_by_direction_mₑ": {"in the ab plane": 0.4, "along c": 0.66}, "electron_density_of_states_mass_mₑ": 0.75, "effective_density_of_conduction_states_at_300_K_per_cm3": 1.6e+19, "distance_to_the_next_conduction_band_eV": 0.79, "hole_mass_mₑ": 0.89, "hole_masses_by_direction_mₑ": {"in the ab plane": 0.71, "along c": 1.7}, "hole_density_of_states_mass_mₑ": 3.2, "effective_density_of_valence_states_at_300_K_per_cm3": 1.4e+20, "distance_to_the_next_valence_band_eV": 0.66}, "structure": {"cell": {"a": 8.502, "c": 19.809}, "sites": [["Na", "3a", 0, 0, 0], ["Na", "9e", 0.5, 0, 0], ["Ac", "9d", 0.5, 0, 0.5], ["Sb", "3b", 0, 0, 0.5], ["S", "6c", 0, 0, 0.2496], ["S", "18h", 0.1584, 0.8416, 0.5802]], "relaxed_in": "r²SCAN+rVV10", "starting_structure": "a calculated one from the Alexandria database"}, "ground_state": {"method": "r²SCAN+rVV10", "program": "dft", "energy_above_hull_meV_per_atom": 40, "magnetic_order": "none"}, "run_times": {"this_property": ["r²SCAN+rVV10 single point with band energies, 6 runs (16 atoms, 3×3×3 k-mesh): from 19 s (bands at 19 k-points) to 1.8 min (bands at 320 k-points) on 16 vCPUs (Intel Xeon), summing to 5.4 min.", "BoltzTraP2, band interpolation and Boltzmann transport (16 atoms, 5 bands, 631 irreducible k-points): 9 s on 4 vCPUs (Intel Xeon).", "Together these used 87 vCPU-minutes."]}}